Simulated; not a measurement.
{"formula": "BaCaSnSb2", "space_group": "Cmc2_1", "property": "infrared spectrum", "method": {"name": "r²SCAN+rVV10, from the harmonic vibrations at Γ and the Born charges, with the response to a field in r²SCAN", "program": "dft", "known_error": "In our tests of r²SCAN on 200 measured infrared and Raman lines of 41 crystals, half of the frequencies were within 1.6% and nine in ten within 7%, soft ones worst, but no intensity was compared with a measurement."}, "notes": ["By symmetry, the optical modes are 5A2, seen in Raman spectra alone; and 9A1 + 4B1 + 9B2, seen in both Raman and infrared spectra.", "Only a few kinds of bond are examined in naming a mode's motion, so it may also stretch others.", "The lines are at their harmonic, transverse frequencies. Stability away from Γ wasn't calculated. Intensities are areas, averaged over directions and for a mole of the formula as it's written. A relative one has the largest as 100, and is null where symmetry forbids the line. Brackets give the direction of the field that is absorbed. Only the main shares of the kinetic energy are given.", "The remaining notes are on the crystal's structure and ground state.", "The ground state's two gaps alone don't show whether spin–orbit coupling has inverted the bands.", "With spin–orbit coupling a gap in r²SCAN+rVV10 is usually too narrow, unless the bands are inverted, so it needn't be nearer the real one than the gap without."], "caution": "Some of these results are doubtful; see the notes after them.", "structure": {"cell": {"a": 4.923, "b": 20.054, "c": 7.078}, "sites": [["Ba", "4a", 0, 0.2084, 0], ["Ca", "4a", 0, 0.4261, 0.107], ["Sn", "4a", 0, 0.0443, 0.2737], ["Sb", "4a", 0, 0.1671, 0.5112], ["Sb", "4a", 0, 0.4176, 0.5556]], "relaxed_in": "r²SCAN+rVV10", "starting_structure": "a calculated one from the Open Quantum Materials Database"}, "values": {"infrared_active_lines": 22, "strongest_line_cm-1": null}, "ground_state": {"method": "r²SCAN+rVV10", "program": "dft", "energy_above_hull_meV_per_atom": 62, "magnetic_order": "none"}, "notes_on_the_results": {"notes": ["In r²SCAN+rVV10 the least direct gap is only 0.27 eV, under our limit of 0.3 eV, below which the response to a field may not be converged. So the spectrum's numbers are only as calculated, and none but the number of lines counts as a value.", "The Born charges, as means over directions and each element's atoms, are 2.96 for Ba, 2.55 for Ca, 1.91 for Sn and −3.71 for Sb. A line's dipole needn't follow from the mean Born charges, since their principal values run from 2.29 to 3.92 for Ba, from 1.31 to 3.27 for Ca, from 0.29 to 4.71 for Sn and from −7.41 to −1.91 for Sb.", "The highest longitudinal wave lies at 193 cm⁻¹.", "Spin–orbit coupling more than halves the gap in r²SCAN+rVV10, so these values, which leave it out, may be far off.", "The remaining notes are on the crystal's structure and ground state.", "In r²SCAN+rVV10, a gap as narrow as this crystal's is often half the real one, or less."]}, "run_times": {"this_property": ["r²SCAN+rVV10 finite-difference Γ-point phonons with their ground state (10 atoms, 144 k-points): 3.5 min on 16 vCPUs (Intel Xeon).", "r²SCAN DFPT permittivity and Born charges with their ground state (10 atoms, 144 k-points, 972-point k-mesh for the density and further k-points of its own for the field's response): 7.3 min on 16 vCPUs (Intel Xeon).", "Together these used 2.9 vCPU-hours."]}}